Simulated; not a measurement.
{"formula": "SrYF5", "space_group": "C2/c", "property": "spin–orbit splittings at the band edges", "method": {"name": "r²SCAN with spin–orbit coupling", "program": "dft", "known_error": "In our tests on 11 semiconductors with no atom heavier than tellurium, r²SCAN's split-off energies were typically 5% under the measured ones (in Carrier and Wei, arXiv:cond-mat/0403409), while its gaps are usually too narrow, and its spin splittings have had only one test against measurement (Sakano et al., arXiv:1205.3005)."}, "notes": ["The bands, and so the gap, were made self-consistent with spin–orbit coupling, with no atom moved.", "The crystal has an inversion, which with time reversal keeps every level twofold, so no band's spins are split.", "The remaining notes are on the crystal's structure and ground state.", "The gap of a halide in r²SCAN is typically 25 to 35% too narrow, by our tests."], "structure": {"cell": {"a": 4.289, "b": 15.66, "c": 5.673, "beta": 93.2}, "sites": [["Sr", "4e", 0, 0.1766, 0.25], ["Y", "4e", 0, 0.4239, 0.25], ["F", "4e", 0, 0.8757, 0.25], ["F", "8f", 0.0081, 0.3106, 0.0007], ["F", "8f", 0.2354, 0.4617, 0.6028]], "relaxed_in": "r²SCAN", "starting_structure": "a calculated one, made by putting other elements into a structure from the Materials Project or the Crystallography Open Database and relaxing it with the learned potential PET-OMat"}, "values": {"r²SCAN_gap_without_the_coupling_eV": 8.04, "r²SCAN_gap_with_the_coupling_eV": 8.04, "valence_top_at": "Γ", "conduction_bottom_at": "Γ", "valence_spin_splitting_meV": 0, "valence_spin_splitting_coefficient_α_eV_Å": 0, "conduction_spin_splitting_meV": 0, "conduction_spin_splitting_coefficient_α_eV_Å": 0}, "ground_state": {"method": "r²SCAN", "program": "dft", "energy_above_hull_meV_per_atom": 16, "magnetic_order": "none"}, "notes_on_the_results": {"notes": ["Without the coupling, neither edge is a threefold level that lies clear of the other bands, so no split-off energy is given."]}, "run_times": {"this_property": ["r²SCAN+SOC single point with band energies (14 atoms, 48 k-points, with a search for the band edges over many further k-points): 10 s on 16 vCPUs (AMD EPYC)."]}}